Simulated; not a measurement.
{"material": "amorphous SiO₂/largely crystalline HfO₂ with an oxide layer of 75% V and 25% Ca", "family": "dipole layers between amorphous silica and largely crystalline hafnia", "design": {"dopant": "Ca", "codopant": "V", "share": 75}, "added_cations_1e14_per_cm2": {"Ca": 1.81, "V": 5.44}, "method": "Learned potentials made this structure. NEP89 quenched the two films, and PET-MAD relaxed them, and then, with every mass set to 25 u, melted the middle of the stack at 5000 K, held it at 3200 K for 4.5 ps, cooled it to 1400 K in 9 ps and then to 100 K, and relaxed it. r²SCAN at 500 eV (PAW, Γ point, dipole correction) then relaxed it for up to 12 steps, towards 0.12 eV/Å. Atoms tagged 0 stayed where the potentials put them, and those tagged 2 moved as one body. The undoped stacks' and crystalline oxides' values were calculated beforehand in the DFT code, with the same PAW files. A threshold shift is the vacuum step of a blank, which is the same stack with a layer of HfO₂, less this stack's.", "check_against_measurements": "This method missed its check: for six elements, differences between mean shifts were 0.32 V off, where 0.25 was allowed and predicting no change gives 0.44. That supports a large change's direction, and not its size. The other quantities are unchecked. No measured shift was compared for Ca. No measured shift was compared for V.", "limits": "There is no silicon channel, gate metal or fixed charge, and the layer was put at the interface by hand. The potentials have no explicit long-range electrostatics. PET-MAD's energies favour large dipoles more than r²SCAN's do, so it probably exaggerates differences between layers. The slab's free faces can set its gap. The melt's height is fixed by an assumed volume for each oxide, which the added thickness mostly repeats.", "note": "This is one small glass. Its step scatters from glass to glass by 0.6 to 1.2 V, depending on the layer, so only the mean of many is a prediction. A state's shares are as the DFT code divides it among the atoms, and another division would give other shares.", "zero_of_the_shifts": "The blank only adds HfO₂ to HfO₂, which should shift nothing, yet its vacuum step lies 0.26 ± 0.05 V from that of the stack with no layer, for an unknown cause. So the zero of these shifts is unsure by about that much, and those from the blank were mostly more negative than the measured ones.", "threshold_shift_of_all_cells_V": {"mean": -0.392, "standard_error": 0.072, "cells": 125, "mean_from_the_stack_with_no_layer": -0.116}, "r2SCAN": {"vacuum_step_hafnia_less_silica_eV": -0.272, "slab_gap_eV": 0.772, "highest_filled_state_shares": {"O": 0.94, "Si": 0.0, "Hf": 0.06, "V": 0.0, "Ca": 0.0}, "lowest_empty_state_shares": {"O": 0.23, "Si": 0.01, "Hf": 0.01, "V": 0.74, "Ca": 0.0}, "threshold_shift_V": -0.818, "largest_force_left_eV_per_angstrom": 0.119, "dopants": {"Ca": {"effective_coordination_number": 5.89, "oxygen_bond_angstrom": 2.396, "share_of_its_oxygens_on_Si": 0.0, "share_of_its_oxygens_on_Hf": 0.83}, "V": {"effective_coordination_number": 4.0, "oxygen_bond_angstrom": 1.735, "share_of_its_oxygens_on_Si": 0.25, "share_of_its_oxygens_on_Hf": 0.79}}, "Si_O_Si_bridges": 44, "oxygens_on_one_Si": 8, "O_O_bonds": 0}, "structure_from_the_learned_potentials": {"cell_angstrom": [10.5, 10.5, 30.0], "elements": "O O O Si O O Si Si O O O O O O Si O O Si Si O O O Si O O Si Si Si Si O O O Si Si O O O O O O O O O Si O Si O O O O O O Si Si Si O Si O Si O Si O O Si O Si Si O O O O O O O Hf Hf O O O Hf O O O Hf O Hf Hf O O O O Hf O Hf O O Hf O Hf O Hf O O Hf O Hf O O O O O O Hf O O O O Hf Hf Hf O O O O O Hf O Hf O O O Hf Hf Hf O O Hf O Hf O O O O O O V V O O O Ca O O O O V O O O Ca V V O V O O O O O", "tags": "0101010001001100011110011111000000101000011100110011001110000000111100112121111221111222211111112111122221221222211122112221111212112112212211211111111111111111111111111", "positions_angstrom": [[1.491, 1.993, 8.905], [2.028, 4.366, 9.995], [9.067, 2.102, 5.399], [4.799, 8.541, 12.144], [9.126, 8.83, 7.557], [2.306, 7.038, 9.903], [10.117, 4.784, 8.281], [3.852, 3.66, 6.568], [1.049, 8.034, 7.623], [4.345, 8.405, 10.601], [8.272, 7.332, 5.556], [5.706, 0.946, 8.126], [7.486, 2.189, 9.807], [0.367, 10.143, 9.003], [5.2, 6.271, 7.183], [8.322, 10.027, 5.361], [3.523, 3.583, 8.128], [0.737, 0.921, 9.872], [1.683, 3.54, 13.851], [0.901, 4.952, 13.815], [8.483, 8.935, 11.843], [2.605, 4.09, 5.656], [10.39, 8.672, 8.559], [1.758, 0.514, 11.08], [8.664, 6.326, 11.682], [8.536, 2.179, 11.066], [7.407, 10.064, 11.509], [9.547, 4.999, 11.29], [1.323, 4.971, 6.03], [8.034, 4.657, 5.753], [4.728, 7.453, 6.177], [4.507, 6.543, 8.63], [7.152, 0.854, 8.877], [3.943, 8.838, 6.473], [3.777, 9.062, 13.305], [4.949, 4.838, 6.478], [9.643, 4.595, 9.758], [9.481, 3.463, 7.577], [6.614, 1.457, 5.68], [8.233, 0.871, 7.658], [0.058, 4.29, 5.291], [7.226, 10.099, 9.882], [5.562, 4.466, 12.568], [3.648, 7.762, 9.273], [1.112, 4.947, 7.658], [1.286, 8.006, 6.011], [9.944, 1.621, 10.522], [3.511, 2.357, 10.566], [4.82, 10.1, 6.046], [6.773, 6.34, 7.444], [8.838, 3.621, 11.87], [10.04, 7.897, 9.969], [9.26, 3.594, 5.96], [5.319, 1.043, 6.536], [2.666, 3.046, 9.353], [4.819, 5.588, 14.88], [2.702, 1.639, 11.791], [9.29, 6.03, 7.641], [9.034, 8.709, 5.932], [0.013, 8.662, 5.283], [8.076, 6.075, 6.56], [2.578, 8.879, 5.622], [1.52, 6.485, 5.533], [8.101, 0.973, 6.035], [6.036, 9.573, 12.192], [2.003, 5.722, 10.817], [9.548, 7.774, 11.537], [0.097, 7.891, 12.761], [3.565, 8.89, 8.052], [4.25, 2.17, 6.14], [5.138, 7.102, 12.921], [7.897, 1.028, 12.047], [6.933, 5.406, 24.011], [7.304, 5.838, 16.671], [4.221, 5.643, 24.111], [4.69, 9.976, 20.245], [0.351, 4.904, 19.385], [2.0, 9.254, 17.981], [7.3, 6.882, 20.04], [4.337, 1.74, 24.15], [8.245, 0.292, 24.153], [1.952, 6.777, 20.887], [5.788, 3.153, 20.418], [4.277, 7.738, 14.937], [3.702, 1.457, 15.682], [7.002, 7.334, 23.324], [1.439, 3.599, 22.542], [5.299, 7.356, 24.544], [0.018, 3.523, 24.13], [3.726, 9.506, 15.76], [4.459, 9.707, 18.229], [3.501, 7.786, 18.384], [1.672, 6.802, 18.298], [8.049, 8.624, 19.946], [8.238, 1.401, 21.752], [9.728, 7.424, 19.558], [9.595, 9.114, 23.946], [7.442, 8.428, 17.887], [4.123, 3.402, 19.356], [7.982, 4.019, 21.241], [7.727, 2.437, 19.992], [8.061, 8.092, 24.717], [8.348, 6.216, 22.18], [9.211, 5.143, 23.704], [5.728, 1.99, 22.717], [0.279, 8.171, 17.935], [2.751, 2.15, 23.068], [4.931, 5.43, 22.296], [1.207, 0.032, 20.516], [2.367, 5.056, 23.548], [3.016, 0.032, 24.31], [8.52, 9.047, 22.235], [6.423, 3.912, 22.562], [2.459, 7.058, 14.862], [3.536, 9.948, 21.94], [1.126, 1.1, 17.912], [10.294, 6.803, 24.19], [4.21, 8.97, 23.78], [7.195, 3.612, 17.147], [0.527, 6.994, 14.475], [4.668, 3.69, 24.625], [5.529, 0.051, 24.27], [8.056, 3.33, 23.609], [3.718, 1.1, 12.907], [6.681, 10.262, 20.401], [8.886, 5.586, 20.267], [2.453, 3.915, 20.633], [9.422, 1.835, 23.487], [6.529, 7.917, 15.189], [0.243, 0.386, 24.098], [4.255, 8.057, 20.103], [4.298, 3.459, 15.993], [6.865, 0.15, 22.645], [3.134, 0.602, 17.573], [7.145, 1.95, 18.154], [2.914, 7.384, 24.006], [1.724, 0.254, 22.577], [3.823, 1.274, 19.447], [1.33, 6.861, 22.799], [5.835, 8.804, 22.377], [0.42, 1.905, 22.081], [0.096, 5.185, 22.054], [0.872, 8.83, 22.913], [3.035, 2.864, 17.607], [3.281, 3.828, 14.133], [6.655, 7.376, 16.814], [0.216, 0.586, 19.283], [8.317, 4.201, 18.81], [6.11, 3.137, 15.477], [10.34, 7.961, 16.052], [0.386, 3.259, 17.799], [0.522, 5.672, 11.467], [9.229, 5.718, 14.472], [5.261, 4.05, 17.723], [3.499, 5.453, 18.989], [4.304, 5.196, 13.213], [9.628, 9.803, 18.823], [9.808, 1.986, 19.543], [0.368, 5.208, 16.444], [7.103, 5.953, 13.963], [10.089, 4.39, 15.262], [3.261, 0.16, 14.406], [1.658, 2.714, 12.467], [1.921, 5.513, 19.778], [3.058, 5.663, 12.04], [4.857, 7.237, 16.982], [8.979, 3.374, 16.075], [1.691, 0.111, 14.411], [0.844, 2.907, 15.077]]}, "structure_after_r2SCAN": {"cell_angstrom": [10.5, 10.5, 30.0], "elements": "O O O Si O O Si Si O O O O O O Si O O Si Si O O O Si O O Si Si Si Si O O O Si Si O O O O O O O O O Si O Si O O O O O O Si Si Si O Si O Si O Si O O Si O Si Si O O O O O O O Hf Hf O O O Hf O O O Hf O Hf Hf O O O O Hf O Hf O O Hf O Hf O Hf O O Hf O Hf O O O O O O Hf O O O O Hf Hf Hf O O O O O Hf O Hf O O O Hf Hf Hf O O Hf O Hf O O O O O O V V O O O Ca O O O O V O O O Ca V V O V O O O O O", "tags": "0101010001001100011110011111000000101000011100110011001110000000111100112121111221111222211111112111122221221222211122112221111212112112212211211111111111111111111111111", "positions_angstrom": [[1.491, 1.993, 8.905], [2.018, 4.349, 9.971], [9.067, 2.102, 5.399], [4.868, 8.559, 12.115], [9.126, 8.83, 7.557], [2.335, 7.033, 9.929], [10.117, 4.784, 8.281], [3.852, 3.66, 6.568], [1.049, 8.034, 7.623], [4.378, 8.436, 10.581], [8.272, 7.332, 5.556], [5.706, 0.946, 8.126], [7.504, 2.2, 9.787], [0.359, 10.144, 9.021], [5.2, 6.271, 7.183], [8.322, 10.027, 5.361], [3.523, 3.583, 8.128], [0.749, 0.923, 9.887], [1.934, 3.562, 13.824], [1.198, 4.994, 13.83], [8.668, 9.047, 11.808], [2.605, 4.09, 5.656], [10.39, 8.672, 8.559], [1.795, 0.523, 11.078], [8.742, 6.377, 11.678], [8.547, 2.204, 11.056], [7.495, 10.079, 11.502], [9.584, 5.028, 11.302], [1.323, 4.971, 6.03], [8.034, 4.657, 5.753], [4.728, 7.453, 6.177], [4.507, 6.543, 8.63], [7.152, 0.854, 8.877], [3.943, 8.838, 6.473], [3.894, 9.116, 13.288], [4.949, 4.838, 6.478], [9.673, 4.635, 9.765], [9.481, 3.463, 7.577], [6.614, 1.457, 5.68], [8.233, 0.871, 7.658], [0.058, 4.29, 5.291], [7.262, 10.106, 9.879], [5.742, 4.524, 12.524], [3.659, 7.768, 9.28], [1.112, 4.947, 7.658], [1.286, 8.006, 6.011], [9.963, 1.635, 10.536], [3.565, 2.338, 10.507], [4.82, 10.1, 6.046], [6.773, 6.34, 7.444], [8.852, 3.646, 11.854], [10.094, 7.862, 9.949], [9.26, 3.594, 5.96], [5.319, 1.043, 6.536], [2.671, 3.035, 9.344], [4.936, 5.615, 14.847], [2.794, 1.625, 11.759], [9.29, 6.03, 7.641], [9.034, 8.709, 5.932], [0.013, 8.662, 5.283], [8.076, 6.075, 6.56], [2.578, 8.879, 5.622], [1.52, 6.485, 5.533], [8.101, 0.973, 6.035], [6.16, 9.51, 12.177], [2.045, 5.691, 10.814], [9.64, 7.802, 11.537], [0.233, 7.892, 12.724], [3.565, 8.89, 8.052], [4.25, 2.17, 6.14], [5.164, 7.109, 12.871], [7.894, 1.068, 12.04], [7.19, 5.561, 23.989], [7.547, 5.929, 16.669], [4.478, 5.798, 24.089], [4.935, 10.145, 20.214], [0.618, 5.076, 19.404], [2.211, 9.434, 17.899], [7.567, 7.026, 19.993], [4.594, 1.895, 24.128], [8.502, 0.446, 24.131], [2.261, 6.901, 20.878], [6.022, 3.278, 20.377], [4.46, 7.774, 14.897], [4.133, 1.544, 15.619], [7.259, 7.488, 23.302], [1.695, 3.754, 22.52], [5.556, 7.511, 24.522], [0.275, 3.678, 24.108], [4.008, 9.565, 15.706], [4.691, 9.873, 18.184], [3.741, 7.979, 18.338], [1.932, 6.959, 18.276], [8.297, 8.768, 19.864], [8.481, 1.56, 21.737], [9.976, 7.563, 19.498], [9.852, 9.269, 23.924], [7.656, 8.563, 17.797], [4.377, 3.544, 19.298], [8.215, 4.165, 21.188], [7.961, 2.544, 19.99], [8.318, 8.246, 24.695], [8.605, 6.371, 22.158], [9.468, 5.298, 23.682], [5.985, 2.145, 22.695], [0.524, 8.295, 17.874], [3.008, 2.305, 23.047], [5.188, 5.585, 22.274], [1.438, 0.112, 20.494], [2.623, 5.211, 23.526], [3.272, 0.187, 24.288], [8.777, 9.202, 22.214], [6.68, 4.067, 22.54], [2.63, 7.137, 14.829], [3.804, 10.138, 21.91], [1.402, 1.324, 17.943], [10.551, 6.958, 24.168], [4.467, 9.125, 23.758], [7.498, 3.72, 17.173], [0.697, 7.017, 14.452], [4.925, 3.846, 24.603], [5.786, 0.206, 24.248], [8.313, 3.485, 23.587], [3.866, 1.096, 12.821], [6.933, 10.406, 20.352], [9.164, 5.735, 20.274], [2.714, 4.06, 20.59], [9.679, 1.99, 23.465], [6.725, 7.889, 15.11], [0.5, 0.54, 24.076], [4.48, 8.233, 20.06], [4.629, 3.569, 15.915], [7.122, 0.305, 22.623], [3.381, 0.784, 17.536], [7.398, 2.047, 18.135], [3.171, 7.538, 23.984], [1.981, 0.409, 22.555], [4.045, 1.432, 19.406], [1.587, 7.016, 22.777], [6.092, 8.959, 22.355], [0.678, 2.056, 22.048], [0.339, 5.336, 22.029], [1.129, 8.985, 22.891], [3.352, 2.995, 17.502], [3.536, 3.818, 14.054], [6.873, 7.471, 16.76], [0.476, 0.684, 19.25], [8.65, 4.297, 18.779], [6.504, 3.482, 15.363], [10.537, 8.007, 16.009], [0.468, 3.419, 17.916], [0.59, 5.619, 11.516], [9.48, 5.652, 14.423], [5.558, 4.133, 17.667], [3.771, 5.58, 18.928], [4.472, 5.26, 13.132], [9.886, 9.929, 18.719], [10.017, 2.037, 19.558], [0.618, 5.275, 16.429], [7.264, 5.573, 14.243], [10.388, 4.386, 15.265], [3.536, 0.243, 14.419], [1.8, 2.731, 12.451], [2.211, 5.666, 19.744], [3.204, 5.564, 11.939], [5.077, 7.33, 16.948], [9.279, 3.396, 16.108], [1.968, 0.289, 14.569], [1.116, 2.935, 15.067]]}, "run_times": ["melt and quench of 2 cells with the learned potential PET-MAD, 64 runs (169 atoms): 3,159 to 12,857 s each on 4 vCPUs (AMD EPYC, Intel Xeon).", "r²SCAN relaxation, 128 runs (169 atoms): 112 to 1,063 s each on 16 vCPUs (AMD EPYC, Intel Xeon).", "HSE06 single point, 4 runs (169 atoms): 953 to 1,256 s each on 16 vCPUs (AMD EPYC, Intel Xeon)."]}